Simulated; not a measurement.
{"series": "Ru(PhEt)(chd)* → Ru(cyclo[C(CHCH3)CHCHCHCHCH])(chd)* + H* (PhEt is ethylbenzene, C8H10) (chd is 1,3-cyclohexadiene, C6H8) on Ru(0001)", "what_changes": "the layer that covers the face", "about": "These values are gathered from the members' own records, and the series may have further members that aren't given here. A pair of members is compared in the methods that have both. The methods disagree on it if two put it in opposite orders, each by more than any stated margin, and it's otherwise too close to tell if one is within that margin. Signs are counted likewise. A percentage is null where the mean size is within the margin. Agreement between methods doesn't show that they're right.", "quantities": [{"quantity": "the top above the free molecule, in eV", "methods_and_checks": ["Plane-wave PAW DFT. rev-vdW-DF2 made the structures and vibrations, from starts that learned potentials proposed, and r²SCAN+rVV10, optB88-vdW and RPBE are single points on those structures. optB88-vdW is close kin to rev-vdW-DF2, so their agreement shows little. RPBE has no dispersion, so it binds large fragments too weakly, to the slab and to each other. A star marks what is adsorbed. Energies are electronic, with no zero-point energy unless they say so. PET-MAD ran with D3 dispersion. A covered cell keeps its whole layer, and no barrier to getting through that is counted. Against 15 barriers of small molecules on Ru, Rh, Ir and NiAl, derived from measurements (three are those of functionals that match molecular beams, one of them RPBE), the mean absolute error was 0.41 eV (46% of the mean size) in rev-vdW-DF2, 0.50 (55%) in r²SCAN+rVV10, 0.35 (39%) in optB88-vdW and 0.16 (18%) in RPBE. On average rev-vdW-DF2 put the 7 from the gas 0.56 eV (77%) too low, the 5 splittings on the surface 0.29 eV (31%) too low and the 3 recombinations 0.28 eV (22%) too high. In rev-vdW-DF2, 29 differences between them of over 0.2 eV (0.87 on average) were 58% off, and 86% had the right sign. So rev-vdW-DF2 missed our pass mark (0.2 eV and 25%, with differences under 50% off and 85% right in sign). RPBE met it. Trends between faces are barely tested. No measured case had a halogen, a precursor or a large ligand, or was on Mo or a silicide. That check is of clean faces. Among spectators only two values were checked, water's binding among O on Ru and CO's barrier to burning among O on Rh (with 0.44 of a layer, against the measured 0.5), and the mean absolute error was 0.18 eV (20% of the mean size) in rev-vdW-DF2, 0.33 (37%) in r²SCAN+rVV10, 0.18 (21%) in optB88-vdW and 0.27 (30%) in RPBE. These are too few for a pass."], "members": [{"member": "none", "rev-vdW-DF2": -1.66, "r²SCAN+rVV10": -2.1, "optB88-vdW": -1.48, "RPBE": 0.84}, {"member": "PhEt*, 1 in the cell, or 0.6 a nm² (PhEt is ethylbenzene, C8H10)", "note": "Its own record lists doubts.", "rev-vdW-DF2": -1.35, "r²SCAN+rVV10": -1.75, "optB88-vdW": -1.22, "RPBE": 1.27}, {"member": "PhEt*, 2 in the cell, or 1.3 a nm² (PhEt is ethylbenzene, C8H10)", "note": "Its own record lists doubts.", "rev-vdW-DF2": -0.9, "r²SCAN+rVV10": -1.28, "optB88-vdW": -0.89, "RPBE": 2.21}, {"member": "NH*, 6 in the cell, or 3.8 a nm²", "note": "Its own record lists doubts.", "rev-vdW-DF2": -0.9, "r²SCAN+rVV10": -1.3, "optB88-vdW": -0.74, "RPBE": 1.74}, {"member": "H*, 8 in the cell, or 5.0 a nm²", "note": "Its own record lists doubts.", "rev-vdW-DF2": -1.55, "r²SCAN+rVV10": -1.98, "optB88-vdW": -1.39, "RPBE": 0.98}, {"member": "O*, 8 in the cell, or 5.0 a nm²", "note": "Its own record lists doubts.", "rev-vdW-DF2": -1.43, "r²SCAN+rVV10": -1.78, "optB88-vdW": -1.28, "RPBE": 1.21}, {"member": "CO*, 12 in the cell, or 7.5 a nm²", "note": "Its own record lists doubts.", "rev-vdW-DF2": -1.49, "r²SCAN+rVV10": -1.77, "optB88-vdW": -1.09, "RPBE": 2.78}, {"member": "NH*, 12 in the cell, or 7.5 a nm²", "note": "Its own record lists doubts. ", "rev-vdW-DF2": -0.45, "r²SCAN+rVV10": -0.96, "optB88-vdW": -0.29, "RPBE": 2.52}, {"member": "O*, 12 in the cell, or 7.5 a nm²", "note": "Its own record lists doubts.", "rev-vdW-DF2": -1.17, "r²SCAN+rVV10": -1.58, "optB88-vdW": -1.05, "RPBE": 1.51}, {"member": "H*, 16 in the cell, or 10.1 a nm²", "note": "Its own record lists doubts.", "rev-vdW-DF2": -1.25, "r²SCAN+rVV10": -1.69, "optB88-vdW": -1.1, "RPBE": 1.3}], "agreement": {"margin": 0.05, "all methods but RPBE": {"on_each_member's_sign": {"agree": 10, "disagree": 0}, "on_each_pair's_order": {"agree": 38, "disagree": 2, "too_close_to_tell": 5}}, "all methods": {"on_each_member's_sign": {"agree": 0, "disagree": 10}, "on_each_pair's_order": {"agree": 34, "disagree": 8, "too_close_to_tell": 3}}, "r²SCAN+rVV10 against rev-vdW-DF2": {"on_each_member's_sign": {"agree": 10, "disagree": 0}, "on_each_pair's_order": {"agree": 41, "disagree": 0, "too_close_to_tell": 4}, "mean_difference": -0.404, "mean_absolute_difference_as_percent_of_the_mean_size": 33.3, "mean_absolute_difference_in_changes_between_members_as_percent_of_their_mean_size": 16.1}, "optB88-vdW against rev-vdW-DF2": {"on_each_member's_sign": {"agree": 10, "disagree": 0}, "on_each_pair's_order": {"agree": 39, "disagree": 2, "too_close_to_tell": 4}, "mean_difference": 0.162, "mean_absolute_difference_as_percent_of_the_mean_size": 13.3, "mean_absolute_difference_in_changes_between_members_as_percent_of_their_mean_size": 21.4}, "RPBE against rev-vdW-DF2": {"on_each_member's_sign": {"agree": 0, "disagree": 10}, "on_each_pair's_order": {"agree": 36, "disagree": 7, "too_close_to_tell": 2}, "mean_difference": 2.85, "mean_absolute_difference_as_percent_of_the_mean_size": 234.7, "mean_absolute_difference_in_changes_between_members_as_percent_of_their_mean_size": 115.6}}}]}